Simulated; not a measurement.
{"formula": "SrSeO4", "space_group": "P2_1/c", "property": "relaxed structure and ground state", "method": {"name": "optB86b-vdW", "program": "VASP 6.6.1", "in_general": "The crystal is relaxed with density functional theory in VASP, a plane-wave PAW code, using optB86b-vdW, a nonlocal van der Waals functional, with spin. DFT starts from a learned potential's guess (PET-MAD or PET-OMat) where that lies near the starting structure, and from the starting structure too where the guess goes far. A few collinear magnetic orders are tried wherever a moment survives, and the relaxation keeps the starting symmetry unless such an order lowers it. All this is at 0 K, for perfectly ordered crystals, without zero-point energy, spin–orbit coupling or a Hubbard U. VASP gives the energies, forces and stresses, and our own optimiser moves the atoms and the cell, with the stress corrected for the finite cutoff."}, "values": {"volume_Å3_per_atom": 14.63, "density_g_per_cm3": 4.36, "formation_energy_eV_per_atom": -1.812, "band_gap_eV": 3.62, "least_direct_gap_eV": 3.64, "magnetic_order": "none"}, "structure": {"cell": {"a": 6.882, "b": 7.368, "c": 8.684, "beta": 127.12}, "sites": [["Sr", "4e", 0.1767, 0.1568, 0.2785], ["Se", "4e", 0.3104, 0.665, 0.1943], ["O", "4e", 0.1146, 0.6602, 0.6138], ["O", "4e", 0.1909, 0.5035, 0.2488], ["O", "4e", 0.3308, 0.6106, 0.0176], ["O", "4e", 0.404, 0.2149, 0.1213]], "relaxed_in": "optB86b-vdW", "starting_structure": "a measured one from the Crystallography Open Database", "before_relaxation": {"space_group": "P2_1/c", "cell": {"a": 6.874, "b": 7.34, "c": 8.656, "beta": 127.08}, "sites": [["Sr", "4e", 0.1779, 0.1577, 0.2792], ["Se", "4e", 0.3078, 0.6651, 0.1936], ["O", "4e", 0.1158, 0.6625, 0.6154], ["O", "4e", 0.1932, 0.5052, 0.2484], ["O", "4e", 0.3257, 0.6094, 0.0192], ["O", "4e", 0.412, 0.2167, 0.1248]]}}, "measured": ["Measured at an unlisted temperature: a = 6.874 Å, b = 7.340 Å, c = 8.656 Å and β = 127.08° (Effenberger and Pertlik, Zeitschrift für Kristallographie, 1986; COD 9014342). The relaxed volume is 0.8% larger. In the measured cell, the relaxed fractional coordinates put every atom within 0.05 Å of its measured place."], "notes_on_the_results": {"notes": ["Relaxed SrSeO₄: space group P2_1/c, 24 atoms in the primitive cell, 14.63 Å³ per atom, 4.36 g/cm³", "Neighbours: Sr has 9 O at 2.57 to 3.00 Å [1 more O at 3.30 Å]. Se has 4 O (1 at 1.66, 2 at 1.67 and 1 at 1.68 Å) [SeO₄ tetrahedron, angles 103 to 115°]. O1 has 1 Se at 1.68 Å and 3 Sr (1 at 2.63, 1 at 2.72 and 1 at 3.00 Å). O2 has 1 Se at 1.67 Å and 2 Sr at 2.58 and 2.65 Å. O3 has 1 Se at 1.67 Å and 2 Sr at 2.58 and 2.74 Å. O4 has 1 Se at 1.66 Å and 2 Sr at 2.57 and 2.66 Å.", "Formation energy: −1.812 eV per atom, from fcc Sr (space group Fm-3m), trigonal Se (space group P3_121) and O₂ molecules.", "Magnetism: no moments survive from a start with parallel spins.", "Band gap (optB86b-vdW): 3.62 eV, indirect, from the zone-boundary point k = (0.5, 0, 0) to Γ. The least direct gap is 3.64 eV, at Γ. Here k is in the reciprocal axes of the conventional cell."]}, "run_times": {"this_calculation": ["The learned potential PET-MAD, first guess at the structure, which DFT may not use (24 atoms): 9 s on 4 vCPUs (Intel Xeon).", "VASP, optB86b-vdW single point, 2 runs (24 atoms): 1.8 min (16 k-points, spin-polarised, light settings) and 2.7 min (60 k-points) on 32 vCPUs (AMD EPYC).", "The learned potential PET-OMat, finite-difference Hessian to precondition DFT's relaxation (24 atoms): 19 s on 4 vCPUs (AMD EPYC).", "VASP, optB86b-vdW relaxation (24 atoms, 16 k-points, 5 steps): 5.7 min on 32 vCPUs (Intel Xeon).", "VASP, optB86b-vdW single point with band energies (24 atoms, 36 k-points, bands at 109 k-points): 4.0 min on 32 vCPUs (AMD EPYC).", "Together these used 7.6 vCPU-hours."]}}